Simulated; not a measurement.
{"formula": "PtTe2F", "space_group": "C2/m", "property": "orbital make-up of the electronic states", "method": {"name": "r²SCAN+rVV10, with Löwdin's projections of the states", "program": "our DFT code", "known_error": "In our tests on 61 crystals, our DFT code and VASP agreed within 0.05 eV on a centre and 1 point on a share nine times in ten, but another choice of orbitals often changes a share by 10 to 60% of itself, and typically moves a centre by 0.1 eV, or by 0.3 for an early metal's d and 0.7 for a metal's p."}, "notes": ["Our DFT code projects the states on free atoms' orbitals, made orthogonal by Löwdin's method, and our own script averages over energy, so counts and shares are approximate.", "A shell's centre is the mean energy of the middle 80% of its filled states, over all its element's atoms, and its marks are the means around their 10% and 90% points. Its count includes its share of the bonds, so a formally empty shell has one too.", "What a shell has below the lowest energy that is counted, as in the 2s bands of N, O and F, is left out, so its count can be short.", "Energies are from the valence-band top, and states are counted down to −12 eV, or −17 for Te 5s. A shell may have gaps between its marks, so its centre is a mean and needn't be a level. Weight in a distant band can pull a mark far out, and the centre too.", "The shares of the highest filled and the lowest empty state are means over any states that are degenerate with them. Those within 0.3 eV can differ, since a flatter band nearby can outweigh that state.", "The rest of the states lies in shells that aren't named, such as most elements' outer s, or in no orbital, as between the atoms. Most metals' empty p shells aren't projected on, so their neighbours' counts and shares take in part of that weight.", "These states are calculated without spin–orbit coupling, which would split Pt 5d and Te 5p, and could mix or swap the make-up of the band edges.", "The remaining notes are on the crystal's structure and ground state.", "The ground state's two gaps alone don't show whether spin–orbit coupling has inverted the bands.", "Without spin–orbit coupling, a narrow gap in r²SCAN+rVV10 of a compound of Sb, Te, Hg or Tl can be too wide as well as too narrow.", "With spin–orbit coupling a gap in r²SCAN+rVV10 is usually too narrow, unless the bands are inverted, so it needn't be nearer the real one than the gap without."], "structure": {"cell": {"a": 13.099, "b": 3.953, "c": 7.164, "beta": 103.14}, "sites": [["Pt", "2a", 0, 0, 0], ["Pt", "2d", 0, 0.5, 0.5], ["Te", "4i", 0.1018, 0, 0.3736], ["Te", "4i", 0.3902, 0, 0.1065], ["F", "4i", 0.2744, 0, 0.8606]], "relaxed_in": "r²SCAN+rVV10", "starting_structure": "a calculated one from the Alexandria database"}, "values": {"filled_shells": {"Pt 5d": {"electrons_per_atom": 8.9, "centre_eV": -3.84, "lower_mark_eV": -5.8, "upper_mark_eV": -1.9}, "Te 5s": {"electrons_per_atom": 1.9, "centre_eV": -11.42, "lower_mark_eV": -12.9, "upper_mark_eV": -5.2}, "Te 5p": {"electrons_per_atom": 3.7, "centre_eV": -3.4, "lower_mark_eV": -6.5, "upper_mark_eV": -0.7}, "F 2p": {"electrons_per_atom": 5.5, "centre_eV": -5.29, "lower_mark_eV": -6.8, "upper_mark_eV": -3.4}}, "shares_within_0.3_eV_of_the_valence_band_top_percent": {"Te 5p": 81, "Pt 5d": 10, "F 2p": 5, "Te 5s": 1, "the rest": 4}, "shares_within_0.3_eV_of_the_conduction_band_bottom_percent": {"Te 5p": 63, "Pt 5d": 15, "F 2p": 10, "Te 5s": 4, "the rest": 8}, "shares_of_the_highest_filled_state_percent": {"Te 5p": 79, "F 2p": 11, "Pt 5d": 6, "the rest": 4}, "shares_of_the_lowest_empty_state_percent": {"Te 5p": 60, "Pt 5d": 24, "Te 5s": 6, "F 2p": 5, "the rest": 5}}, "ground_state": {"method": "r²SCAN+rVV10", "program": "our DFT code", "energy_above_hull_meV_per_atom": 94, "magnetic_order": "none"}, "run_times": {"this_property": ["Our DFT code, r²SCAN+rVV10 single point with density of states (8 atoms, 320 k-points, 1,800-point k-mesh for the density of states): 30 s on 16 vCPUs (AMD EPYC)."]}}